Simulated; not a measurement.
{"property": "binding energies and charge levels of a defect pair", "host": "monoclinic ZrO₂", "formula": "ZrO2", "space_group": "P2_1/c", "defect": "Sr on a site of Zr next to Ti on a site of Zr", "symbol": "Sr_Zr–Ti_Zr", "method": "The defects' values and the gaps are calculated by DFT, and not measured. The main ones are the hybrid HSE06's, with PBE0's and r²SCAN's beside them where those were obtained. The program is the DFT code, a plane-wave PAW code, at 420 eV, with one mean-value k-point in each supercell. In every functional the cell is held at r²SCAN's lattice, and the host's sites and the distances between them are r²SCAN's. At each charge r²SCAN relaxed many starts in the small cell (sites, bonds made or broken, spins and random moves), and the best of those in the main cell. HSE06 then relaxed the best few at the charges that might be stable, with further starts where a carrier might settle on one atom. PBE0, whose gap is wider, relaxed HSE06's lowest states again. Charged cells have Kumagai and Oba's correction (Phys. Rev. B 89, 195205), by our own code, with the static permittivity. Band edges are the perfect crystal's in the same functional, a hybrid's from a coarse mesh plus r²SCAN's change to a fine one, and they aren't shifted to the measured gap. As a check of the size, r²SCAN's lowest structures were relaxed again in the large cell. There is no spin–orbit coupling, dispersion term or vibrational energy. Each run's spin is collinear and fixed. Open shells with no net spin were tried only on dangling bonds in a covalent crystal, or where some moments had turned over by themselves. Holes on separate anions were mostly tried only with parallel spins, so their net spin is undecided.", "known_error": "Against 60 measured levels of pairs, most of them in Si and none a deep one in an oxide, this method's HSE06 missed by 0.09 eV on average and by at most 0.42, so close levels or spins may be in the wrong order, and 14 of the 60 came out metastable or at or beyond a band's edge. Against 18 measured binding energies HSE06 missed by 0.21 eV on average and by at most 0.74, nearly always binding too strongly. Other functionals' values weren't checked against measurements. Levels in wide-gap oxides and nitrides are probably less sure, since they move with the share of exact exchange. The large cell moved about 95% of r²SCAN's levels and bindings by 0.09 eV or less, though it tends to move a layered host's further. Searching 61 defects again, with three times the random moves, found a lower state in HSE06 for 5 of them, by 0.2 to 0.5 eV, and at 7 of 183 stable charges.", "definitions": "The two parts are nearest neighbours of their kinds of site, and an interstitial lies beside its partner or on an atom beside it. A binding energy is the separate parts' energy less the pair's, so it's positive where they attract. At a fixed charge the parts share it in the cheapest way that their counted states allow, which may leave a hole (h⁺) or an electron (e⁻) to the crystal. At a given Fermi level each has its own stable charge, and electrons come and go at that level. A neutral defect is the lowest of its neutral state and its charged ones with their carriers given to the crystal, at the band's edge or self-trapped. Each charge has the lowest sites, shape and spin that were found for it, so a level may join states on unlike sites. Levels are thermodynamic. Stable charges, structures and unlabelled values are HSE06's. A level at or just beyond an edge is of a localised state, and may lie inside the real gap, above all where HSE06's is too narrow. Another functional's values are for the same charges, from its own valence band, and may lie outside its own gap. They're left out where no such state was obtained in it, or its lowest isn't counted. A state isn't counted if a carrier has over 30% of its weight spread on the far half of the atoms, so shallow, hydrogen-like levels are missing, and such a donor or acceptor shows as charged across the gap. Nor is one in which the host breaks down at an extreme charge, by joining its anions with more holes than the parts bring or by further atoms leaving their sites, though most that have a milder charge's shape do count, as do most pairs with v_O at +2. Such states weren't searched in full. A state's energy is its cell's less the perfect cell's, with its electrons exchanged at the valence band's top and no reservoir for its atoms. Its nearest atoms are in Å from its middle. An atom's moment is the spin in its share of the cell, which can be a neighbour's dangling bond's. A small v is a vacancy.", "notes_with_values_in_HSE06_unless_they_name_another_method": ["Some of these results are doubtful; see the notes after them."], "band_gap_eV": {"HSE06": 5.21, "PBE0": 5.97, "r2SCAN": 4.16}, "binding_energies": {"at_fixed_charge": [{"reaction": "Sr_Zr(0) + Ti_Zr(0) → Sr_Zr–Ti_Zr(0)", "binding_eV": {"HSE06": 0.85, "PBE0": 0.85, "r2SCAN": 0.74, "r2SCAN_in_the_large_cell": 0.72}}, {"reaction": "Sr_Zr(-2) + Ti_Zr(0) → Sr_Zr–Ti_Zr(-2)", "binding_eV": {"HSE06": 0.51, "PBE0": 0.51, "r2SCAN": 0.44, "r2SCAN_in_the_large_cell": 0.42}}, {"reaction": "Sr_Zr(-2) + Ti_Zr(-1) → Sr_Zr–Ti_Zr(-3)", "binding_eV": {"HSE06": -0.13, "PBE0": -0.13, "r2SCAN": -0.13, "r2SCAN_in_the_large_cell": -0.17}}], "by_fermi_level_in_HSE06": [{"fermi_level": "the host's own trapped hole's", "reaction": "Sr_Zr(+2) + Ti_Zr(+2) + 4 e⁻ → Sr_Zr–Ti_Zr(0)", "doubt": "Undecided, since in HSE06 it would move by -0.7 eV with the rearranged states that aren't counted.", "binding_eV": {"HSE06": 0.22}}, {"fermi_level": "mid-gap", "reaction": "Sr_Zr(-2) + Ti_Zr(0) → Sr_Zr–Ti_Zr(-2)", "binding_eV": {"HSE06": 0.51}}, {"fermi_level": "the conduction band's bottom", "reaction": "Sr_Zr(-2) + Ti_Zr(-2) → Sr_Zr–Ti_Zr(-3) + e⁻", "binding_eV": {"HSE06": -0.23}}], "between_neutral_defects_in_HSE06": {"binding_eV": {"HSE06": 0.85}, "with_their_carriers_in_the_crystal": []}, "further_apart_in_r2SCAN": {"charge": -2, "about": "Some pairings beyond nearest neighbours, on the nearest pair's kinds of site, each relaxed once at its spin, with no search. A negative energy means that it's bound more strongly.", "pairings": [{"sites_apart_Å": 4.56, "energy_above_the_nearest_pair_eV": {"r2SCAN": 0.41}}]}}, "stable_charges_in_HSE06": [0, -2, -3], "charge_transition_levels": [{"transition": "(0/-2)", "above_valence_band_eV": {"HSE06": 1.45, "PBE0": 1.83, "r2SCAN": 0.66, "r2SCAN_in_the_large_cell": 0.68}, "below_conduction_band_in_HSE06_eV": 3.76}, {"transition": "(-2/-3)", "above_valence_band_eV": {"HSE06": 4.35, "PBE0": 4.73, "r2SCAN": 3.92, "r2SCAN_in_the_large_cell": 3.93}, "below_conduction_band_in_HSE06_eV": 0.86}], "levels_of_metastable_charges_between": [{"transition": "(0/-1)", "above_valence_band_eV": {"HSE06": 1.69, "r2SCAN": 0.72}, "below_conduction_band_in_HSE06_eV": 3.52}, {"transition": "(-1/-2)", "above_valence_band_eV": {"HSE06": 1.22, "r2SCAN": 0.61}, "below_conduction_band_in_HSE06_eV": 3.99}], "parts_alone": {"Sr_Zr": {"stable_charges_in_HSE06": [2, 0, -2], "charge_transition_levels": [{"transition": "(+2/0)", "above_valence_band_eV": {"HSE06": 0.35, "PBE0": 0.72}, "below_conduction_band_in_HSE06_eV": 4.86}, {"transition": "(0/-2)", "above_valence_band_eV": {"HSE06": 1.28, "PBE0": 1.67, "r2SCAN": 0.52, "r2SCAN_in_the_large_cell": 0.53}, "below_conduction_band_in_HSE06_eV": 3.93}], "levels_of_metastable_charges_between": [{"transition": "(+2/+1)", "above_valence_band_eV": {"HSE06": 0.53, "PBE0": 0.91}, "below_conduction_band_in_HSE06_eV": 4.68}, {"transition": "(+1/0)", "above_valence_band_eV": {"HSE06": 0.17, "PBE0": 0.54, "r2SCAN": -0.39, "r2SCAN_in_the_large_cell": -0.35}, "below_conduction_band_in_HSE06_eV": 5.03}, {"transition": "(0/-1)", "above_valence_band_eV": {"HSE06": 1.52, "PBE0": 1.9, "r2SCAN": 0.61, "r2SCAN_in_the_large_cell": 0.63}, "below_conduction_band_in_HSE06_eV": 3.69}, {"transition": "(-1/-2)", "above_valence_band_eV": {"HSE06": 1.05, "PBE0": 1.43, "r2SCAN": 0.42, "r2SCAN_in_the_large_cell": 0.43}, "below_conduction_band_in_HSE06_eV": 4.16}]}, "Ti_Zr": {"stable_charges_in_HSE06": [2, 1, 0, -1, -2], "charge_transition_levels": [{"transition": "(+2/+1)", "above_valence_band_eV": {"HSE06": 0.23, "PBE0": 0.61}, "below_conduction_band_in_HSE06_eV": 4.98}, {"transition": "(+1/0)", "above_valence_band_eV": {"HSE06": 0.39, "PBE0": 0.78, "r2SCAN": -0.24}, "below_conduction_band_in_HSE06_eV": 4.82}, {"transition": "(0/-1)", "above_valence_band_eV": {"HSE06": 3.71, "PBE0": 4.09, "r2SCAN": 3.35, "r2SCAN_in_the_large_cell": 3.35}, "below_conduction_band_in_HSE06_eV": 1.5}, {"transition": "(-1/-2)", "above_valence_band_eV": {"HSE06": 5.11, "PBE0": 5.51, "r2SCAN": 4.25, "r2SCAN_in_the_large_cell": 4.25}, "below_conduction_band_in_HSE06_eV": 0.1}]}}, "states": [{"method": "HSE06", "charge": 0, "stable_for_fermi_levels_eV": [0.0, 1.45], "net_spin_μB": 0, "structure": "One O lies between the sites, with 1 O at 1.45 Å, 1 Ti at 2.00 Å, 1 Zr at 2.20 Å and 1 Sr at 2.89 Å. One Sr lies 0.31 Å from a 7-fold site of Zr, with 7 O at 2.27 to 2.89 Å. One Ti lies 0.47 Å from a 7-fold site of Zr, with 6 O at 1.82 to 2.18 Å. A 3-fold site of O is empty, 1.12 Å from the O, 1.78 Å from the Sr and 2.44 Å from the Ti.", "energy_eV": {"HSE06": 2334.78}, "of_which_Kumagai_Oba_correction_eV": 0, "nearest_atoms": ["O -0.84 0.03 -0.56", "Sr 1.69 -1.22 0.07", "Ti -1.02 1.52 0.76", "O -2.10 -0.02 -1.27", "O 0.63 2.28 0.73", "O -2.08 2.76 1.71", "O -0.18 0.46 2.17", "O -1.74 2.55 -0.86", "O -2.57 0.15 1.43", "Zr -0.56 -1.10 -2.43", "O 0.64 -3.10 0.81", "O 2.70 0.25 1.56", "O 1.05 -2.12 -2.06", "O 3.11 0.28 -1.26", "O 3.08 -2.52 1.75", "O 3.53 -2.59 -1.07", "O -1.67 -2.58 -0.99", "O 0.63 0.50 -2.92", "Zr -3.24 -1.46 0.07"], "next_state_found": {"method": "HSE06", "higher_by_eV": {"HSE06": 0.16}, "net_spin_μB": 0, "structure": "One O lies between the sites, with 1 O at 1.45 Å, 1 Ti at 2.01 Å, 1 Zr at 2.15 Å and 1 Sr at 2.71 Å. One Sr lies 0.35 Å from a 7-fold site of Zr, with 7 O at 2.28 to 2.71 Å. One Ti lies 0.37 Å from a 7-fold site of Zr, with 7 O at 1.77 to 2.68 Å. A 3-fold site of O is empty, 1.03 Å from the O, 1.74 Å from the Sr and 2.44 Å from the Ti."}}, {"method": "HSE06", "charge": -1, "stable_for_fermi_levels_eV": null, "net_spin_μB": 1, "structure": "One Sr lies on a 7-fold site of Zr, with 7 O at 2.29 to 2.55 Å. One Ti lies 0.31 Å from a 7-fold site of Zr, with 6 O at 1.84 to 2.16 Å. Those two atoms are 3.79 Å apart. Its largest moments, in μB, are 0.59 on O and 0.37 on O.", "energy_eV": {"HSE06": 2336.466}, "of_which_Kumagai_Oba_correction_eV": 0.145}, {"method": "HSE06", "charge": -2, "stable_for_fermi_levels_eV": [1.45, 4.35], "net_spin_μB": 0, "structure": "One Sr lies on a 7-fold site of Zr, with 7 O at 2.29 to 2.51 Å. One Ti lies on a 7-fold site of Zr, with 6 O at 1.76 to 2.22 Å. Those two atoms are 3.75 Å apart.", "energy_eV": {"HSE06": 2337.682}, "of_which_Kumagai_Oba_correction_eV": 0.443, "nearest_atoms": ["Sr 1.34 -1.28 -0.26", "Ti -1.34 1.28 0.26", "O -0.64 -0.01 -0.69", "O 0.22 2.33 0.47", "O -0.66 0.54 1.99", "O -2.13 2.52 -1.19", "O -2.95 0.14 1.04", "O -2.56 2.77 1.38", "O 0.22 -3.14 0.49", "O 2.27 0.24 1.26", "O 0.57 -2.13 -2.36", "O 2.71 0.27 -1.59", "O 3.13 -2.61 -1.39", "O 2.67 -2.55 1.46", "O -2.86 -0.06 -1.77"], "next_state_found": {"method": "HSE06", "higher_by_eV": {"HSE06": 0.22}, "net_spin_μB": 0, "structure": "One Sr lies on a 7-fold site of Zr, with 7 O at 2.29 to 2.51 Å. One Ti lies on a 7-fold site of Zr, with 7 O at 1.78 to 2.71 Å. Those two atoms are 3.23 Å apart."}}, {"method": "HSE06", "charge": -3, "stable_for_fermi_levels_eV": [4.35, 5.21], "net_spin_μB": 1, "structure": "One Sr lies on a 7-fold site of Zr, with 7 O at 2.30 to 2.51 Å. One Ti lies on a 7-fold site of Zr, with 6 O at 1.86 to 2.23 Å. Those two atoms are 3.77 Å apart. Its largest moments, in μB, are 0.89 on Ti.", "energy_eV": {"HSE06": 2342.029}, "of_which_Kumagai_Oba_correction_eV": 0.9, "nearest_atoms": ["Sr 1.37 -1.27 -0.26", "Ti -1.37 1.27 0.26", "O -0.63 -0.14 -0.69", "O 0.30 2.38 0.48", "O -0.65 0.54 2.05", "O -3.04 0.10 1.11", "O -2.56 2.79 1.37", "O -2.14 2.66 -1.30", "O 0.24 -3.13 0.48", "O 2.28 0.26 1.27", "O 0.60 -2.11 -2.38", "O 2.72 0.30 -1.59", "O 3.15 -2.60 -1.40", "O 2.68 -2.53 1.47", "O -2.87 0.01 -1.74"], "next_state_found": {"method": "HSE06", "higher_by_eV": {"HSE06": 0.1}, "net_spin_μB": 1, "structure": "One Sr lies on a 7-fold site of Zr, with 7 O at 2.28 to 2.46 Å. One Ti lies on a 7-fold site of Zr, with 7 O at 1.83 to 2.46 Å. Those two atoms are 3.94 Å apart. Its largest moments, in μB, are 0.90 on Ti."}}, {"method": "HSE06", "charge": -4, "stable_for_fermi_levels_eV": null, "net_spin_μB": 2, "structure": "One Sr lies on a 7-fold site of Zr, with 7 O at 2.28 to 2.48 Å. One Ti lies on a 7-fold site of Zr, with 7 O at 2.13 to 2.39 Å. Those two atoms are 4.06 Å apart. Its largest moments, in μB, are 1.56 on Ti.", "energy_eV": {"HSE06": 2347.635}, "of_which_Kumagai_Oba_correction_eV": 1.528}], "search": {"charges_tried": [-6, -5, -4, -3, -2, -1, 0, 1, 2], "r2SCAN_relaxations_in_the_small_cell": 549, "r2SCAN_relaxations_in_the_main_cell": 59, "HSE06_relaxations": 37}, "host_crystal": {"lattice": "relaxed in r²SCAN", "primitive_cell_Å": ["5.1540 0.0000 -0.0098", "0.0000 5.2256 0.0000", "-0.8618 0.0000 5.2606"], "atoms_Å": ["Zr 0.9036 0.2201 1.5249", "Zr 3.3885 5.0055 3.7259", "Zr 3.8195 2.8328 1.0956", "Zr 0.4727 2.3927 4.1552", "O -0.1904 3.8812 2.7459", "O 4.4826 1.3444 2.5049", "O 4.0516 1.2684 5.1352", "O 0.2405 3.9572 0.1156", "O 1.6574 0.8734 3.4432", "O 2.6348 4.3522 1.8076", "O 2.2039 3.4861 4.4379", "O 2.0883 1.7394 0.8129"], "static_permittivity_in_r2SCAN_xx_yy_zz": [22.5, 21.0, 16.8], "supercells": {"small": {"atoms": 72, "nearest_image_Å": 9.6}, "main": {"atoms": 144, "nearest_image_Å": 12.5, "matrix": [[-1, -2, -1], [1, -2, 1], [-2, 1, 1]], "k_point": [0.23, -0.23, 0.208]}, "large": {"atoms": 288, "nearest_image_Å": 16}}}, "notes_on_the_results": {"notes_with_values_in_HSE06_unless_they_name_another_method": ["Sr_Zr–Ti_Zr(0) has more of the host's atoms off their sites than at -2, so its further carriers may be held by the rearranged host as much as by the defect.", "Sr_Zr–Ti_Zr(+1) has a state in which atoms of the host have joined or left their sites to take the further holes, which isn't counted. It would lie under the less positive charges for a Fermi level below 0.74 eV.", "Sr_Zr–Ti_Zr(+2) has a state in which atoms of the host have joined or left their sites to take the further holes, which isn't counted. It would lie under the less positive charges for a Fermi level below 0.78 eV.", "Sr_Zr(+2) has more bonds between the host's anions than at -2, so its further holes may be held by the rearranged host as much as by the defect.", "Sr_Zr(0) has more of the host's atoms off their sites than at -2, so its further carriers may be held by the rearranged host as much as by the defect.", "Sr_Zr(+1) has a state in which atoms of the host have joined or left their sites to take the further holes, which isn't counted. It would lie under the less positive charges for a Fermi level below 0.81 eV.", "Sr_Zr(+2) has a state in which atoms of the host have joined or left their sites to take the further holes, which isn't counted. It would lie under the less positive charges for a Fermi level below 0.77 eV. The state that is given lies 0.84 eV above it.", "Ti_Zr(+2) has a state in which atoms of the host have joined or left their sites to take the further holes, which isn't counted. It would lie under the less positive charges for a Fermi level below 0.83 eV. The state that is given lies 1.04 eV above it.", "Ti_Zr(+3) has a state in which atoms of the host have joined or left their sites to take the further holes, which isn't counted. It would lie under the less positive charges for a Fermi level below 0.62 eV.", "In HSE06 the host traps a hole by itself, 0.17 eV from the band's edge, so a further one that a defect holds no more than 0.05 eV deeper isn't counted."]}, "run_times": ["search of many r²SCAN relaxations, four at a time, in the small cell, 12 runs (72 atoms): 766 to 1,898 s each on 16 vCPUs (AMD EPYC).", "r²SCAN relaxation, in the main cell, 61 runs: 39 to 270 s each on 8 vCPUs (AMD EPYC).", "HSE06 band edges, in the primitive cell (12 atoms): 15 s on 32 vCPUs (AMD EPYC).", "r²SCAN band edges, in the primitive cell, 2 runs (12 atoms): 4 to 33 s each on 32 vCPUs (AMD EPYC).", "HSE06 relaxation, in the main cell, 38 runs: 6 to 35 s each on one H100.", "r²SCAN relaxation, in the large cell, 4 runs: 4 to 10 s each on one H100.", "PBE0 relaxation, in the main cell, 4 runs: 5 to 10 s each on one H100.", "PBE0 band edges, in the primitive cell (12 atoms): 13 s on 32 vCPUs (AMD EPYC)."]}